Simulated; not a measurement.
{"formula": "La8C8Cl5", "space_group": "P2_1/c", "property": "orbital make-up of the electronic states", "method": {"name": "r²SCAN, with Löwdin's projections of the states", "program": "our DFT code", "known_error": "In our tests on 61 crystals, our DFT code and VASP agreed within 0.05 eV on a centre and 1 point on a share nine times in ten, but another choice of orbitals often changes a share by 10 to 60% of itself, and typically moves a centre by 0.1 eV, or by 0.3 for an early metal's d and 0.7 for a metal's p."}, "notes": ["Our DFT code projects the states on free atoms' orbitals, made orthogonal by Löwdin's method, and our own script averages over energy, so counts and shares are approximate.", "A shell's centre is the mean energy of the middle 80% of its filled states, over all its element's atoms, and its marks are the means around their 10% and 90% points. Its count includes its share of the bonds, so a formally empty shell has one too.", "Energies are from the Fermi level, and states are counted down to −12 eV, or −17 for La 5d, C 2p and Cl 3p. A shell may have gaps between its marks, so its centre is a mean and needn't be a level. Weight in a distant band can pull a mark far out, and the centre too.", "Densities of states are of both spins, and are converged to about 5%, except beside narrow peaks and in dips. Those at the Fermi level are averaged over about 0.1 eV, so beside a steep edge they take in its tail.", "The rest of the states lies in shells that aren't named, such as most elements' outer s, or in no orbital, as between the atoms. Most metals' empty p shells aren't projected on, so their neighbours' counts and shares take in part of that weight.", "The d shell of La is wide enough to take in part of the neighbours' states, so its weight in the filled states and at the Fermi level can be too high.", "The f shell of La is empty in the free atom, so its count is mixed in from other states, and its weight in the filled states and at the Fermi level depends much on the projection."], "values": {"filled_shells": {"La 5d": {"electrons_per_atom": 1.8, "centre_eV": -3.33, "lower_mark_eV": -7.4, "upper_mark_eV": -0.4}, "La 4f": {"electrons_per_atom": 0.2, "centre_eV": -2.67, "lower_mark_eV": -6.4, "upper_mark_eV": -0.2}, "C 2p": {"electrons_per_atom": 3.0, "centre_eV": -4.19, "lower_mark_eV": null, "upper_mark_eV": -1.6}, "Cl 3p": {"electrons_per_atom": 5.4, "centre_eV": -6.05, "lower_mark_eV": -6.8, "upper_mark_eV": -5.1}}, "states_at_the_fermi_level_per_eV_per_atom": 0.32, "mean_states_per_eV_per_atom_in_ranges_from_the_fermi_level": {"−1.5 to 0 eV": 0.28, "−0.3 to 0 eV": 0.35, "0 to 0.3 eV": 0.3, "0 to 1.5 eV": 0.43}, "shares_at_the_fermi_level_percent": {"La 5d": 53, "C 2p": 29, "La 4f": 14, "Cl 3p": 1, "the rest": 3}, "states_at_the_fermi_level_per_eV_per_atom_of_its_element": {"La 5d": 0.44, "La 4f": 0.11, "C 2p": 0.24, "Cl 3p": 0.018}}, "structure": {"cell": {"a": 7.804, "b": 17.07, "c": 6.959, "beta": 104.15}, "sites": [["La", "4e", 0.1995, 0.1735, 0.8898], ["La", "4e", 0.2728, 0.0497, 0.3811], ["La", "4e", 0.346, 0.5696, 0.3772], ["La", "4e", 0.4202, 0.6942, 0.8789], ["C", "4e", 0.3481, 0.2154, 0.279], ["C", "4e", 0.4034, 0.0851, 0.7767], ["C", "4e", 0.4534, 0.1603, 0.2296], ["C", "4e", 0.4783, 0.5384, 0.7793], ["Cl", "2a", 0, 0, 0], ["Cl", "4e", 0.0864, 0.5975, 0.9803], ["Cl", "4e", 0.1463, 0.7031, 0.4833]], "relaxed_in": "r²SCAN", "starting_structure": "a calculated one from the Materials Project"}, "ground_state": {"method": "r²SCAN", "program": "our DFT code", "energy_above_hull_meV_per_atom": 2, "magnetic_order": "none"}, "notes_on_the_results": {"notes": ["Part of C 2p lies far down, among the s bands, which pull its lower mark down to −9.0 eV, so that isn't given as a value.", "Within 1.5 eV of the Fermi level the density of states, per eV and atom and averaged over about 0.1 eV, is highest (0.94) at the upper end of that range. Within 1.5 eV of the Fermi level it is lowest (0.15) at −0.45 eV."]}, "run_times": {"this_property": ["Our DFT code, r²SCAN single point with density of states (42 atoms, 90 k-points, 360-point k-mesh for the density of states): 36 min on 16 vCPUs (AMD EPYC)."]}}